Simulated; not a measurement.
{"formula": "YVO4", "space_group": "I4_1/a", "property": "band gap under pressure", "method": {"name": "r²SCAN, from cells of slightly less and more volume with the shape and atoms relaxed, at 0 K", "program": "dft", "known_error": "In our tests of r²SCAN on nine mostly stiff crystals without moments, the gap's dE/d ln V was on average 1.0 eV from the measured one and its dE/dP 7 meV per GPa, though a soft crystal's error per GPa can be many times that."}, "notes": ["The remaining notes are on the crystal's structure and ground state.", "A real form can lie above another if it is made at high pressure or temperature. DFT can also misrank two forms, as r²SCAN puts rutile above anatase, and hcp Co above bcc.", "In our tests on thirteen oxides of pentavalent V, the gap in r²SCAN was from 13% narrower than the measured one to 30% wider, and more often wider."], "caution": "Some of these results are doubtful; see the notes after them.", "structure": {"origin_choice": 2, "cell": {"a": 5.028, "c": 11.203}, "sites": [["Y", "4a", 0, 0.25, 0.125], ["V", "4b", 0, 0.25, 0.625], ["O", "16f", 0.1446, 0.0034, 0.2946]], "relaxed_in": "r²SCAN", "starting_structure": "a calculated one from the Open Quantum Materials Database"}, "values": {"gap_slope_with_pressure_meV_per_GPa": 4.3, "gap_slope_with_log_volume_eV": -0.67, "least_direct_gap_slope_with_log_volume_eV": -0.67, "hydrostatic_bulk_modulus_GPa": 155}, "measured": ["The measured bulk modulus is 138 ± 8 GPa, at room temperature, by high-pressure x-ray diffraction, on a powder (quoted by Errandonea and Garg, arXiv:1805.12418, 2018).", "Crystals usually soften as they warm, so a modulus that is measured at room temperature tends to lie below the true one at 0 K.", "Measured: bulk modulus 138 GPa (powder, high-pressure XRD).", "Measured on YVO4 (I41/amd): pressure slope of the gap 18.7 meV/GPa (by optical absorption, on a single crystal)."], "ground_state": {"method": "r²SCAN", "program": "dft", "energy_above_hull_meV_per_atom": 23, "band_gap_eV": 3.17, "magnetic_order": "none"}, "notes_on_the_results": {"notes": ["With 2% less and more volume (steps of 0.02 in ln V), and the shape and atoms relaxed, the pressure changes by +3.23 and −2.95 GPa, which is a bulk modulus of 155 GPa. Each 1% of volume changes a by 0.29% and c by 0.43%.", "The r²SCAN gap changes by +14 meV when squeezed and by −13 meV when stretched, so dE/d ln V is −0.67 eV and dE/dP is 4.3 meV per GPa.", "The gap stays direct, so the least direct gap has nearly the same slope.", "A slope of under 1 eV in the volume is within the method's error, so even its sign is unsure.", "The remaining notes are on the crystal's structure and ground state.", "The crystal's relaxation began in space group C2/c with 12 atoms in the primitive cell, and ended within 0.03 Å of the higher symmetry of space group I4_1/a.", "The crystal lies 23 meV per atom above another structure of this formula, a measured one (COD 9009764) in space group I4_1/amd."]}, "run_times": {"this_property": ["r²SCAN relaxation in a fixed cell, 5 runs (12 atoms, 256 k-points): from 4 s (1 step) to 14 s (4 steps) on 16 vCPUs, summing to 45 s.", "r²SCAN single point with band energies, 3 runs (12 atoms, 75 k-points, bands at 24 k-points): 4 s each on 4 vCPUs (AMD EPYC), summing to 12 s.", "Together these used 13 vCPU-minutes."]}}